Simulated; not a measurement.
{"formula": "CeVO4", "space_group": "I4_1/amd", "property": "a calculation that gave no result", "of": {"calculation": "a slab", "settings": {"faces": 3, "most_electrons": 3000, "hybrid_electrons": 1200, "states": true, "thickness": 12, "hybrid": true}, "face": "(1 0 0)"}, "method": {"name": "a slab, for the crystal as relaxed in r²SCAN+U (U = 1 eV on Ce and 1 eV on V)", "program": "dft"}, "notes": ["The remaining notes are on the crystal's structure and ground state.", "In our tests on UO₂, CeO₂ and CeF₃, the gap in r²SCAN+U was about 1 to 3 eV too narrow (against the measured gaps in Chen and Kaltsoyannis, J. Phys. Chem. C 126, 11426, 2022; Lukens et al., Chemical Science, 2023; and Itoh et al., Journal of Luminescence, 2009).", "r²SCAN+U can choose the wrong magnetic order, or give one to a crystal that really has none."], "caution": "The crystal's structure or ground state is in some doubt; see the notes after the results.", "structure": {"origin_choice": 2, "cell": {"a": 7.409, "c": 6.483}, "sites": [["Ce", "4a", 0, 0.75, 0.125], ["V", "4b", 0, 0.25, 0.375], ["O", "16h", 0, 0.0718, 0.2065]], "relaxed_in": "r²SCAN+U (U = 1 eV on Ce and 1 eV on V)", "starting_structure": "a measured one from the Crystallography Open Database"}, "ground_state": {"method": "r²SCAN+U", "program": "dft", "energy_above_hull_meV_per_atom": 0, "magnetic_order": "antiferromagnetic", "kind_of_order_is_decided_in_this_method": false}, "notes_on_the_results": {"notes": ["The slab of (1 0 0) gave no values. The electrons did not reach self-consistency.", "The remaining notes are on the crystal's structure and ground state.", "The magnetic order is undecided, since the lowest states are too close to rank with confidence.", "The gap depends on the order: in r²SCAN+U and on the same k-points, another state, with a net moment of 1.0 μB per formula unit, has a gap that is 0.06 eV narrower."]}, "run_times": {"this_calculation": ["The learned potential PET-OMat, first guess at the structure, which DFT may not use (12 atoms): 8 s on 4 vCPUs (Intel Xeon).", "The learned potential PET-OMat, screening and relaxations of candidate slabs, 3 runs (at most 96 atoms): from 59 s (1 face) to 6.1 min (13 faces) on 16 vCPUs (AMD EPYC), summing to 8.7 min.", "r²SCAN+U relaxation in a fixed cell, with its SCF unconverged, 6 runs (spin-polarised, cell with vacuum): from 10 min (36 atoms, 16 k-points) to 68 min (24 atoms, 16 k-points) on 16 vCPUs (Intel Xeon), summing to 2.5 h.", "r²SCAN+U relaxation in a fixed cell, with its SCF unconverged (36 atoms, 12 k-points, spin-polarised, cell with vacuum): 4.2 h on 32 vCPUs (Intel Xeon).", "r²SCAN+U relaxation in a fixed cell (36 atoms, 16 k-points, spin-polarised, cell with vacuum, 6 steps): 1.7 h on 32 vCPUs (AMD EPYC).", "r²SCAN+U relaxation in a fixed cell (12 atoms, 175 k-points, spin-polarised, 4 steps): 3.8 min on 16 vCPUs (Intel Xeon).", "r²SCAN+U single point (12 atoms, 175 k-points, spin-polarised): 2.6 min on 4 vCPUs (Intel Xeon).", "r²SCAN+U single point (36 atoms, 25 k-points, spin-polarised, cell with vacuum): 33 min on 16 vCPUs (Intel Xeon).", "r²SCAN+U single point with band energies, 2 runs (12 atoms, bands at 1 k-point, spin-polarised): 61 s (45 k-points) and 1.7 min (5×5×5 k-mesh) on 4 vCPUs (Intel Xeon).", "HSE06 single point with band energies (12 atoms, 45 k-points, bands at 2 k-points, spin-polarised): 12 min on 16 vCPUs (Intel Xeon).", "Together these used 246 vCPU-hours."]}}